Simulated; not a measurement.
{"formula": "Li2Ni12P7", "space_group": "P-6", "property": "electric field gradients and quadrupole couplings", "method": {"name": "r²SCAN", "program": "our DFT code", "known_error": "In our tests on 74 crystals, 83 quadrupole couplings of various elements lay typically 10% from the measured ones, and within 25% four times in five, though small ones can be far off."}, "notes": ["The gradients are for atoms at rest. Vzz is the tensor's principal value of largest size. A coupling is the size of eQVzz/h, for the isotope's tabulated quadrupole moment Q (Stone, IAEA, INDC(NDS)-0833, 2021). A site's number counts its element's sites in the structure's order.", "The gradient at Ni1, Ni2, Ni3 and Ni4 is less sure than the known error says. In our repeats of gradients over 0.3 × 10²¹ V/m² that passed our other checks, our DFT code's and VASP's sizes differed by over a quarter at 17 of 48 sites of Ni and 12 of 44 of Ir, against 4% of all others."], "caution": "Some of these results are doubtful; see the notes after them.", "structure": {"cell": {"a": 8.932, "c": 3.517}, "sites": [["Li", "1a", 0, 0, 0], ["Li", "1d", "1/3", "2/3", 0.5], ["Ni", "3j", 0.1011, 0.3937, 0], ["Ni", "3j", 0.3895, 0.2151, 0], ["Ni", "3k", 0.0503, 0.7677, 0.5], ["Ni", "3k", 0.5401, 0.1138, 0.5], ["P", "1e", "2/3", "1/3", 0], ["P", "3j", 0.0847, 0.6281, 0], ["P", "3k", 0.2537, 0.0403, 0.5]], "relaxed_in": "r²SCAN", "starting_structure": "a measured one from the Crystallography Open Database"}, "values": {"sites": {"Li1": {"Vzz_1e21_V_per_m2": -0.02}, "Li2": {"Vzz_1e21_V_per_m2": -0.02}, "Ni1": {"Vzz_1e21_V_per_m2": 2.16, "asymmetry": 0.67, "isotope": "61Ni", "quadrupole_coupling_size_MHz": 8.46, "highest_NQR_line_MHz": 4.54}, "Ni2": {"Vzz_1e21_V_per_m2": 1.47, "asymmetry": 0.1, "isotope": "61Ni", "quadrupole_coupling_size_MHz": 5.76, "highest_NQR_line_MHz": 2.89}, "Ni3": {"Vzz_1e21_V_per_m2": 1.36, "asymmetry": 0.06, "isotope": "61Ni", "quadrupole_coupling_size_MHz": 5.31, "highest_NQR_line_MHz": 2.66}, "Ni4": {"Vzz_1e21_V_per_m2": 1.36, "asymmetry": 0.67, "isotope": "61Ni", "quadrupole_coupling_size_MHz": 5.33, "highest_NQR_line_MHz": 2.86}, "P1": {"Vzz_1e21_V_per_m2": 2.46, "asymmetry": 0.0}, "P2": {"Vzz_1e21_V_per_m2": -3.74, "asymmetry": 0.2}, "P3": {"Vzz_1e21_V_per_m2": -1.18, "asymmetry": 0.42}}}, "ground_state": {"method": "r²SCAN", "program": "our DFT code", "energy_above_hull_meV_per_atom": 0, "magnetic_order": "none"}, "notes_on_the_results": {"notes": ["At Ni1, Ni2, Ni3, Ni4, P1, P2 and P3, a coarser mesh of k-points may change the gradient by up to a quarter, or by 0.04 × 10²¹ V/m² where it is small.", "At Li1 the asymmetry comes out as 0.00, with Vzz along c, and 7Li's coupling and highest NQR line as 0.02 and 0.01 MHz. Only Vzz is given as a value, and it shows only that the gradient is near zero, since in a metal so small a one may be mostly the k-mesh's noise.", "At Li2 the asymmetry comes out as 0.00, with Vzz along c, and 7Li's coupling and highest NQR line as 0.015 and 0.007 MHz. Only Vzz is given as a value, and it shows only that the gradient is near zero, since in a metal so small a one may be mostly the k-mesh's noise."]}, "run_times": {"this_property": ["Our DFT code, r²SCAN single point with electric field gradients, 2 runs (21 atoms): 36 s (504 k-points) and 46 s (882 k-points) on 16 vCPUs (AMD EPYC)."]}}